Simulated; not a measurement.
{"property": "capture of carriers at a defect's level", "host": "β-Ga₂O₃", "formula": "Ga2O3", "space_group": "C2/m", "defect": "Li on a site of Ga next to a vacancy of O", "symbol": "Li_Ga–v_O", "level": "(+2/+1)", "lies_on": "site 1 of Ga's 2 kinds (4 O at a mean 1.84 Å in the crystal) and site 1 of O's 3 kinds (3 Ga at a mean 1.91 Å in the crystal)", "series": ["Capture at the levels of Li_Ga–v_O in β-Ga₂O₃", "Capture at the (+2/+1) level of Li_Ga in β-Ga₂O₃, alone and with a neighbouring defect", "Capture at the (+2/+1) level of v_O in β-Ga₂O₃, alone and with a neighbouring defect"], "method": "Every value is calculated by DFT, and not measured, in our plane-wave PAW DFT code. Each is under its method's name: the screened hybrid HSE06; DD-r²SCAN, which is r²SCAN with a share of 1/ε∞ = 0.265 of unscreened exact exchange; the middle-range hybrid HISS; or plain r²SCAN, whose gap is too narrow. The cell has 170 sites, on r²SCAN's lattice, with one mean-value k-point and smooth cutoffs centred on 510 eV (HSE06 and HISS) and 540 eV (DD-r²SCAN and r²SCAN). Each charge's start came from a search of many sites, shapes and spins in r²SCAN and HSE06, on an earlier build. HSE06 relaxed those starts. To find two states that a downhill path joins, one charge's structure is then given the other charge and relaxed. Each method relaxed both states at those spins, and followed each along the line through the minima, with closed shells kept unpolarised. Lower electronic states were searched for at both minima's structures, and not at the other points. The points take a looser SCF tolerance than the default, which moved a test's energy by under 0.2 meV. Where the carrier leaves its orbital on the defect, the difference of the two curves is extended as a straight line. Levels have Kumagai and Oba's correction (Phys. Rev. B 89, 195205), and count from that method's own band edges. The ions beyond the cell are added, as a second vibration that a point charge displaces, to the relaxation energies, Huang–Rhys factors, light, barriers and cross-sections. Cross-sections follow Alkauskas, Yan and Van de Walle (Phys. Rev. B 90, 075202), on each method's anharmonic curves. All take HSE06's electron–phonon coupling with the bands within 26 meV of the edge, uncorrected for the cell's charge, and a point charge's Sommerfeld factor at HSE06's harmonic mean mass. That analysis is by our own code. There is no spin–orbit coupling, dispersion term, vibrational entropy or narrowing of the gap by vibrations.", "lab_check": {"result": "This kind missed most of the marks that were set before it was compared with measurements. Only its levels passed. The figures are HSE06's, mostly for Si, Ge and GaN, and no gate oxide or silicon nitride was checked.", "levels": "Passed in HSE06 and DD-r²SCAN, and missed in the other two. 55 of 57 were found, and missed by 0.13 eV on average (10% of the gap), and by up to 0.67. DD-r²SCAN's missed by 0.13, HISS's by 0.18 and r²SCAN's by 0.28. Differences within a host missed by 0.14 eV, which is 90% of their mean size, though those over 0.2 eV had the right sign in 93% of pairs. The only three in oxides (Ga₂O₃ and ZnO) were all about 0.4 eV too shallow (34 to 71% of their depth). HSE06's gaps of GaN and AlN are 8% too narrow, and the other hybrids' 5 to 16% too wide. Oxides' gaps may be further off.", "relaxation_energies": "Missed. 20 were too large by 0.17 eV on average (53% of the measured mean), as an offset and not a factor, and the other hybrids' were larger still. In GaN about 0.07 eV of that comes from how the measured ones are defined. Changes within a host were good to 28%, and those over 0.1 eV had the right sign in 96% of pairs. Ten phonon energies were 37% too low, largely as they leave out the ions beyond the cell.", "light": "Missed. All 16 energies were too low, by 0.45 eV on average (17%; DD-r²SCAN's missed by 12% and HISS's by 11%) and by up to 1.3 in ZnO, though changes over 0.2 eV within a host all had the right sign. Ten widths in GaN were within 11% on average, but their order was unreliable.", "cross_sections": "Missed badly. 30 of 44 got a value. The 16 that release under three times their relaxation energy were off by a median factor of 10, and by up to 10⁵. The other 14 were off by a median factor of about 6,000, and by up to 10¹⁰ or more, nearly all too low, as were all 7 at attractive centres.", "barriers": "Missed. The cross-sections' own had a value for only 11, which missed by 0.02 eV on average, or as much as their size. Of the 16 classical barriers on the curves, 8 were under 0.1 eV, and the rest were 0.12 to 2.3 eV. So a high barrier or a small cross-section here doesn't show that the real capture is slow."}, "known_error": "A random sample, of 69 levels of 25 defects, was repeated in HSE06 in a cell about twice as large, at one k-point. In gaps over 2 eV the levels moved by 0.3% of the gap on average, the relaxation energies by 1.5% of their mean and the barriers by 5% of theirs. In narrower gaps those were 1.3%, 7% and 27%, the last mostly in a few cases. Cross-sections typically moved under twofold, but at worst by over 10⁵ (in Ge). By the later, fuller set of those repeats, about one in nine distances between the minima, and one in seven Huang–Rhys factors, moved by 10% or more. Searching 26 crossings in all coordinates changed their barriers by about 20% of their mean, and lowered 5 by over 0.1 eV. In a small cell, VASP's HSE06 repeated 172 sums of the two relaxation energies to 0.3% of their mean in the wider gaps, and to 0.5% in the narrower. In one more it ended in another electronic state, and was 55% higher. A barrier that rests on an extended curve is rough. Searching 61 defects again, with three times the random moves, found a lower state at 7 of their 183 stable charges (4%).", "definitions": "Q is the mass-weighted distance along the straight line from the higher charge's minimum (x = 0) to the lower's (x = 1). A charge's relaxation energy is its energy at the other's structure above its own minimum. Its phonon energy is from the cell's curvature along Q about that minimum, and its Huang–Rhys factor counts the phonons in its relaxation. A barrier on the curves is the least classical energy at which the two states meet, with the carrier at its band's edge. Tunnelling or a crossing off the line can make a real activation energy far lower, and a repulsive centre's field adds to it. Marcus's is (released − λ)²/4λ, for the mean relaxation energy λ, where the two are within twofold. A capture is inverted if it releases more than the final charge's relaxation energy. Light's energies are vertical ones, between the level and that band's edge. They're given where they lie in the gap and both charges keep the carrier on the defect, and don't show that it glows. A width is at half height, for a Gaussian. It takes one vibration along the line for all those in the cell, and so is narrower than they would give wherever soft and stiff ones both take part. A cross-section is for direct capture by many phonons alone, into one final structure, and is the coefficient over √(3kT/m), with the density-of-states mass. It leaves out capture through excited or hydrogen-like states, other vibrations, Auger capture and light, so a real one can be far larger. The carrier is taken to be in its band, though many oxides trap holes by themselves. A host's atom between the sites, with an empty site beside it, has sometimes just swung aside by about 1 Å, with its bonds whole. A small v is a vacancy.", "notes_with_values_in_HSE06_unless_they_name_another_method": ["In this host HSE06 traps a hole with no defect, about 0.24 eV from its band's edge. So a defect binds one only by as much as its level is deeper than that.", "Some of these results are doubtful; see the notes after them."], "band_gap_eV": {"HSE06": 4.21, "DD-r²SCAN": 5.54, "HISS": 5.39, "r²SCAN": 3.02}, "level_above_valence_band_eV": {"HSE06": 0.64, "DD-r²SCAN": 1.42, "HISS": 1.23, "r²SCAN": -0.07}, "distance_between_the_minima_u½Å": {"HSE06": 2.58, "DD-r²SCAN": 2.61, "HISS": 2.67, "r²SCAN": 2.27}, "longest_move_of_an_atom_Å": {"HSE06": 0.22, "DD-r²SCAN": 0.19, "HISS": 0.18, "r²SCAN": 0.21}, "part_of_each_relaxation_energy_from_ions_beyond_the_cell_eV": 0.3, "states": [{"charge": 2, "net_spin_μB": 2, "structure_in_HSE06": "One Li lies 0.45 Å from a 4-fold site of Ga, with 3 O at 1.76 to 1.84 Å.", "relaxation_is_a_rough_one_from_an_extended_curve_in": "HSE06 and r²SCAN", "relaxation_energy_eV": {"HSE06": 1.15, "DD-r²SCAN": 1.3, "HISS": 1.38, "r²SCAN": 0.68}, "phonon_energy_meV": {"HSE06": 34, "DD-r²SCAN": 35, "HISS": 35, "r²SCAN": 30}, "Huang_Rhys_factor": {"HSE06": 29.0, "DD-r²SCAN": 33.0, "HISS": 35.0, "r²SCAN": 16.0}}, {"charge": 1, "net_spin_μB": 1, "structure_in_HSE06": "One Li lies 0.52 Å from a 4-fold site of Ga, with 3 O at 1.76 to 1.87 Å. A 3-fold site of O is empty, 2.35 Å from the Li.", "relaxation_energy_eV": {"HSE06": 1.25, "DD-r²SCAN": 1.46, "HISS": 1.52, "r²SCAN": 0.81}, "phonon_energy_meV": {"HSE06": 38, "DD-r²SCAN": 40, "HISS": 40, "r²SCAN": 34}, "Huang_Rhys_factor": {"HSE06": 29.0, "DD-r²SCAN": 33.0, "HISS": 34.0, "r²SCAN": 19.0}}], "electron_capture": {"reaction": "Li_Ga–v_O(+2) + e⁻ → Li_Ga–v_O(+1)", "centre": "attractive", "energy_released_eV": {"HSE06": 3.57, "DD-r²SCAN": 4.12, "HISS": 4.16, "r²SCAN": 3.09}, "barrier_rests_on_an_extended_curve_in": "HSE06, DD-r²SCAN, HISS and r²SCAN", "barrier_on_the_curves_eV": {"HSE06": "1.0 to 2.0, by where the extension begins"}, "Marcus's_barrier_eV": {"HSE06": 1.17, "DD-r²SCAN": 1.36, "HISS": 1.27, "r²SCAN": 1.85}, "emitted_light_eV": {"HSE06": 2.32, "DD-r²SCAN": 2.66, "HISS": 2.64, "r²SCAN": 2.28}, "its_width_at_0_K_eV": {"DD-r²SCAN": 0.61, "HISS": 0.62, "r²SCAN": 0.44}, "absorbed_light_that_frees_the_carrier_eV": {"DD-r²SCAN": 5.43}, "doubts_on_the_cross_section": "The coupling was taken at a minimum beyond the stretch over which the curves follow one orbital, so it may be another orbital's. An attractive centre often captures much faster through its hydrogen-like states.", "direct_multiphonon_cross_section_at_300_K_cm²": {"DD-r²SCAN": "under 1e-24", "HISS": "under 1e-24", "r²SCAN": "under 1e-24"}, "in_HSE06": {"coupling_eV_per_u½Å": 0.0098, "coupling_taken_at": "Li_Ga–v_O(+2)", "Sommerfeld_factor_at_300_K": 15.0}}, "hole_capture": {"reaction": "Li_Ga–v_O(+1) + h⁺ → Li_Ga–v_O(+2)", "centre": "repulsive", "energy_released_eV": {"HSE06": 0.64, "DD-r²SCAN": 1.42, "HISS": 1.23, "r²SCAN": -0.07}, "barrier_rests_on_an_extended_curve_in": "HSE06, DD-r²SCAN and r²SCAN", "barrier_on_the_curves_eV": {"HSE06": 0.07, "DD-r²SCAN": 0.0, "HISS": 0.0}, "Marcus's_barrier_eV": {"HSE06": 0.07, "DD-r²SCAN": 0.0, "HISS": 0.01, "r²SCAN": 0.22}, "emitted_light_eV": {"DD-r²SCAN": 0.11}, "absorbed_light_that_frees_the_carrier_eV": {"HSE06": 1.89, "DD-r²SCAN": 2.88, "HISS": 2.75, "r²SCAN": 0.74}, "doubts_on_the_cross_section": "The coupling was taken at a minimum beyond the stretch over which the curves follow one orbital, so it may be another orbital's. A point charge overstates the repulsion of so heavy or weakly screened a carrier.", "direct_multiphonon_cross_section_at_300_K_cm²": {"HSE06": 7.4e-21, "DD-r²SCAN": 7.8e-20, "HISS": 6.6e-20, "r²SCAN": 6.5e-24}, "its_range_among_the_hybrids_in_decades": 1.0, "in_HSE06": {"coupling_eV_per_u½Å": 0.014, "coupling_taken_at": "Li_Ga–v_O(+2)", "Sommerfeld_factor_at_300_K": 1.4e-05, "coefficient_at_300_K_cm³_per_s": 4.5e-14, "cross_section_cm²": {"150 K": 1.4e-22, "450 K": 5e-20}, "its_activation_energy_near_300_K_eV": 0.13}}, "agreement_between_methods": {"the_level_lies": {"in the gap's lower half": "HSE06, DD-r²SCAN and HISS", "outside the gap": "r²SCAN"}, "the_lower_barrier_on_the_curves_is": {"the hole's": "DD-r²SCAN, HISS and r²SCAN"}, "the_electron's_capture_is": {"inverted": "HSE06, DD-r²SCAN, HISS and r²SCAN"}, "the_hole's_capture_is": {"not inverted": "HSE06, HISS and r²SCAN", "inverted": "DD-r²SCAN"}, "range_of_λ_among_the_hybrids_as_percent_of_its_mean": 19}, "atoms_in_HSE06": {"orbital_that_takes_the_carrier": "By Löwdin's projections at x = 0.5 and one k-point, which can make like atoms differ, it has 69% on O3 (mostly p) and 12% on O6 (mostly p), and 2% on the half of the atoms that is furthest from the defect.", "shortest_distances_between_a_vacancy's_neighbours_Å": ["Ga–Ga 3.41 → 3.42 (3.04 in the perfect crystal)", "Ga–Li 3.98 → 4.00 (3.30 in the perfect crystal)", "Ga–Li 4.00 → 4.07 (3.30 in the perfect crystal)"], "columns": "atom | place at x = 0, in Å from the defect's middle | move to x = 1, in Å | moments at x = 0 and 1, in μB | Bader charges likewise", "nearest_atoms": ["Li1 | 0.24 0.00 1.11 | 0.07 0.07 0.06 | 0.01 0.01 | 0.89 0.89", "O1 | -1.22 0.01 2.08 | 0.01 -0.01 0.01 | 0.00 0.00 | -1.39 -1.38", "O2 | 1.22 -1.56 1.03 | 0.00 0.00 -0.01 | 0.76 0.77 | -0.85 -0.84", "O3 | 1.22 1.56 1.04 | 0.05 -0.04 -0.14 | 0.77 0.00 | -0.85 -1.38", "Ga1 | 0.17 1.70 -2.49 | 0.02 0.02 0.02 | 0.00 0.00 | 2.01 2.00", "Ga2 | 0.17 -1.71 -2.50 | 0.00 0.01 0.01 | 0.00 0.00 | 2.01 2.01", "O4 | 0.32 -0.01 -3.56 | 0.00 0.01 0.01 | 0.00 0.00 | -1.34 -1.34", "O5 | 0.68 -1.52 3.46 | -0.01 0.00 0.03 | 0.14 0.13 | -1.26 -1.27", "O6 | 0.69 1.52 3.50 | -0.05 -0.01 0.22 | 0.14 0.00 | -1.27 -1.34", "Ga3 | 0.15 3.08 0.64 | 0.11 -0.11 0.01 | 0.01 0.00 | 1.99 1.98", "Ga4 | -1.32 1.49 3.36 | 0.03 0.00 0.01 | 0.00 0.00 | 2.05 2.05", "O7 | 3.01 0.00 2.67 | -0.02 -0.03 0.01 | 0.00 0.00 | -1.34 -1.34", "Ga5 | 3.22 1.52 1.31 | -0.13 0.00 -0.06 | 0.01 0.00 | 2.05 2.04", "O8 | 5.06 1.52 1.96 | -0.06 0.00 0.00 | 0.00 0.00 | -1.35 -1.34"]}, "curves_in_HSE06": {"columns": "x | Q in u½Å | the cell's energy in eV above its own minimum, of Li_Ga–v_O(+2) | of Li_Ga–v_O(+1). Brackets mark a point that the curve leaves out, as one charge's electrons are changing their state there or before it, and a dash one that wasn't obtained.", "points": ["-1.62 | -4.18 | 2.620 | –", "-1.21 | -3.11 | 1.412 | –", "-0.80 | -2.06 | 0.608 | –", "-0.40 | -1.02 | 0.146 | (1.325)", "0.00 | 0.00 | 0.000 | (0.954)", "0.25 | 0.64 | 0.056 | 0.602", "0.50 | 1.29 | 0.220 | 0.274", "0.75 | 1.93 | 0.480 | 0.070", "1.00 | 2.58 | (0.801) | 0.000", "1.36 | 3.49 | (1.144) | 0.146", "1.72 | 4.43 | – | 0.609", "2.08 | 5.36 | – | 1.411", "2.45 | 6.32 | – | 2.613"]}, "host_crystal": {"primitive_cell_Å": ["0.0000 3.0398 0.0000", "-1.3888 0.0000 5.6410", "6.1283 -1.5199 0.0022"], "supercell_matrix": [[-2, -2, -1], [-4, 1, 0], [1, -1, -2]], "nearest_image_Å": 12.6, "means_over_directions_in_r²SCAN": {"optical_permittivity": 3.78, "static_permittivity": 11.0, "mean_longitudinal_optical_phonon_meV": 80}, "masses_of_one_band_and_valley_in_HSE06": {"electron": {"density_of_states": 0.27, "harmonic_mean": 0.27}, "hole": {"density_of_states": 3.7, "harmonic_mean": 3.6}}}, "notes_on_the_results": {"notes_with_values_in_HSE06_unless_they_name_another_method": ["In HSE06 the range of the electron's barrier includes an extension from a point at which two orbitals seem to mix, which tends to be too high.", "In HSE06 the carrier changes its orbital on the defect between the minima. The curves keep to one orbital, so barriers beyond that change are less sure.", "In r²SCAN the level lies outside the gap, so one of the two charges would give up its carrier to a band."]}, "run_times": ["HSE06 relaxation and search for lower electronic states in our DFT code, 3 runs (169 atoms): 29 to 42 s each on one H100.", "HSE06 in our DFT code: both charges' relaxations, the points of both curves, and the searches for lower electronic states (169 atoms): 211 s on one H100.", "HSE06 relaxation of the perfect supercell, and band edges in the primitive cell, in our DFT code (170 atoms): 19 s on one H200.", "HSE06 electron–phonon couplings with the band edges in our DFT code (169 atoms): 213 s on one H100.", "DD-r²SCAN in our DFT code: both charges' relaxations, the points of both curves, and the searches for lower electronic states (169 atoms): 307 s on one H100.", "DD-r²SCAN relaxation of the perfect supercell, and band edges in the primitive cell, in our DFT code (170 atoms): 17 s on one H200.", "HISS in our DFT code: both charges' relaxations, the points of both curves, and the searches for lower electronic states (169 atoms): 301 s on one H100.", "HISS relaxation of the perfect supercell, and band edges in the primitive cell, in our DFT code (170 atoms): 51 s on one H200.", "r²SCAN in our DFT code: both charges' relaxations, the points of both curves, and the searches for lower electronic states (169 atoms): 1,317 s on 32 vCPUs (AMD EPYC 9755).", "r²SCAN relaxation of the perfect supercell, and band edges in the primitive cell, in our DFT code (170 atoms): 20 s on 32 vCPUs (AMD EPYC)."]}